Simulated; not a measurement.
{"formula": "Mg2Si2AsP3", "space_group": "C2", "property": "electronic permittivity and Born charges", "method": {"name": "HSE06 perturbation theory, with the ions held, on the structure from r²SCAN", "program": "dft", "known_error": "In our tests of HSE06 on 19 crystals without moments, the electronic permittivity was typically 2% from the measured one, and at worst 35% too low."}, "notes": ["The indices and the reflectance, at normal incidence, hold well below the gap and above the vibrations, and the polarisability is by Clausius and Mossotti's relation. A single permittivity is a mean over directions, and the single index and the reflectance follow from the mean electronic permittivity. The principal indices are listed lowest first, and the birefringence is their spread.", "Tensors have x along a and y in the plane of a and b, and a Born tensor is that of the atom at its site's listed position, with a row for each direction of the field. An element's sites are numbered in the structure's order.", "The structure's stability wasn't tested in HSE06.", "The remaining notes are on the crystal's structure and ground state.", "The gap in r²SCAN is typically 20 to 30% too narrow, by our tests."], "values": {"electronic_permittivity": 7.71, "refractive_index": 2.78, "principal_refractive_indices": [2.759, 2.763, 2.809], "birefringence": 0.051, "reflectance_below_the_gap": 0.221, "electronic_polarisability_Å3_per_formula_unit": 28.3, "electronic_permittivity_tensor": [[7.8, 0, 0.12], [0, 7.61, 0], [0.12, 0, 7.72]], "born_charges_e": [{"site": "Mg", "mean": 1.97, "tensor": [[1.81, 0.06, -0.19], [-0.09, 2.1, 0.14], [-0.19, -0.17, 2.0]]}, {"site": "Si", "mean": 2.23, "tensor": [[2.31, -0.2, 0.12], [0.23, 2.15, -0.44], [0.06, 0.37, 2.22]]}, {"site": "As", "mean": -1.85, "tensor": [[-1.82, 0, 0.11], [0, -1.77, 0], [0.02, 0, -1.96]]}, {"site": "P1", "mean": -2.19, "tensor": [[-2.32, 0, 0.09], [0, -2.09, 0], [0.21, 0, -2.15]]}, {"site": "P2", "mean": -2.18, "tensor": [[-2.05, 0.11, -0.03], [0.17, -2.32, 0.1], [0.02, 0.05, -2.16]]}]}, "structure": {"cell": {"a": 11.772, "b": 5.751, "c": 5.789, "beta": 118.86}, "sites": [["Mg", "4c", 0.129, 0, 0.8723], ["Si", "4c", 0.127, 0.512, 0.3821], ["As", "2a", 0, 0.2939, 0], ["P", "2b", 0, 0.7171, 0.5], ["P", "4c", 0.2502, 0.2594, 0.7063]], "relaxed_in": "r²SCAN", "starting_structure": "a calculated one from the Open Quantum Materials Database"}, "ground_state": {"method": "r²SCAN", "program": "dft", "energy_above_hull_meV_per_atom": 3, "magnetic_order": "none"}, "run_times": {"this_property": ["HSE06 single point (8 atoms, 3×3×3 k-mesh): 14 s on 16 vCPUs (AMD EPYC).", "HSE06 DFPT permittivity and Born charges with their ground state (8 atoms, 3×3×3 k-mesh, 4×4×4 k-mesh for the field's response in a reduced basis, 2×2×2 k-mesh for the exact exchange in that response): 8.6 min on 32 vCPUs (Intel Xeon).", "Together these used 4.7 vCPU-hours."]}}